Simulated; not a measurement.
{"formula": "Sc2Pd5Cu", "space_group": "Pbam", "property": "relaxed structure and formation energy", "method": {"name": "r²SCAN", "program": "dft", "known_error": "On alloys and other crystals with few anions or none in our tests, it missed measured formation enthalpies by 0.05 eV per atom and volumes by 1.5% on average. Its competing phases and elements may have used any of our builds. Put on one zero, their energies agreed within 0.13 meV per atom in nine of ten, but about one magnetic run in fifty ended in another state."}, "notes": ["A learned potential took the relaxation's first steps, and DFT finished it. No distortion of lower symmetry was looked for, except any that an order of spins or orbitals brings, so the crystal may be unstable against one.", "The hull is built from a list of measured and predicted phases of these elements, in the same method. Most of those were relaxed by a learned potential and then loosely by DFT, which in a few left the potential's cell as it was.", "In our tests the cohesive energies of 22 transition metals missed by 0.4 eV per atom on average, and a compound carries its elements' errors in proportion.", "The states at the Fermi level are averaged over about 0.1 eV.", "A label such as Pd1 counts that element's sites, in the structure's order.", "The formation energy is relative to hcp Sc (ferromagnetic in r²SCAN, unlike the real metal; the moments lower that metal by about 40 meV per Sc atom), fcc Pd (ferromagnetic in r²SCAN, unlike the real metal; the moments lower that metal by about 10 meV per Pd atom) and fcc Cu.", "Our list of phases has no other structure of this formula, so none was compared."], "structure": {"cell": {"a": 5.549, "b": 11.045, "c": 3.99}, "sites": [["Sc", "4g", 0.2257, 0.13, 0], ["Pd", "2b", 0, 0, 0.5], ["Pd", "4g", 0.2228, 0.3835, 0], ["Pd", "4h", 0.0282, 0.7456, 0.5], ["Cu", "2d", 0, 0.5, 0.5]], "relaxed_in": "r²SCAN", "before_relaxation": {"source": "a guess, made by putting other elements into another crystal's structure, and relaxing or resizing it with learned potentials", "space_group": "Pbam", "cell": {"a": 5.566, "b": 11.088, "c": 3.984}, "sites": [["Sc", "4g", 0.2304, 0.1296, 0], ["Pd", "2b", 0, 0, 0.5], ["Pd", "4g", 0.2252, 0.3843, 0], ["Pd", "4h", 0.0235, 0.7453, 0.5], ["Cu", "2d", 0, 0.5, 0.5]]}}, "values": {"formation_energy_eV_per_atom": -0.833, "energy_above_hull_meV_per_atom": 0, "cohesive_energy_eV_per_atom": 4.89, "band_gap_eV": 0.0, "states_at_fermi_level_per_eV_per_atom": 0.21, "unenhanced_sommerfeld_coefficient_mJ_per_K2_per_mol_of_atoms": 0.5, "density_g_per_cm3": 9.31, "volume_Å3_per_atom": 15.28, "magnetic_order": "none", "dimensions_of_bonding": 3, "is_polar": false, "nearest_neighbours_Å": {"Pd–Cu": 2.68, "Sc–Pd": 2.73}, "neighbours": {"Sc": "10 Pd at 2.73 to 2.80 Å and 2 Cu at 2.89 Å [cuboctahedron]", "Pd1": "4 Sc at 2.76 Å, 2 Cu at 2.77 Å and 6 Pd (2 at 2.81 and 4 at 2.83 Å) [cuboctahedron]", "Pd2": "2 Cu at 2.68 Å, 4 Sc at 2.74 to 2.80 Å and 6 Pd (2 at 2.82, 2 at 2.83 and 2 at 2.86 Å) [cuboctahedron]", "Pd3": "1 Cu at 2.72 Å, 4 Sc (2 at 2.73 and 2 at 2.80 Å) and 7 Pd at 2.78 to 2.86 Å [cuboctahedron]", "Cu": "8 Pd (4 at 2.68, 2 at 2.72 and 2 at 2.77 Å) and 4 Sc at 2.89 Å [cuboctahedron]"}, "shortest_distances_of_other_pairs_Å": {"Sc–Sc": 3.81, "Cu–Cu": 3.99}, "lowest_mixture_of_other_formulas": [{"formula": "ScPd3", "space_group": "Pm-3m", "share_of_atoms": 0.5, "formation_energy_eV_per_atom": -0.867, "structure_is_from": "the Materials Project"}, {"formula": "ScPd2Cu", "space_group": "P4/mmm", "share_of_atoms": 0.5, "formation_energy_eV_per_atom": -0.714, "structure_is_from": "Alexandria"}], "energy_above_that_mixture_meV_per_atom": -42}, "notes_on_the_results": {"notes": ["The relaxed crystal is itself among the listed phases, one built by analogy with a form of Sc₂Pd₅Al.", "No lower state came from starting with parallel spins."]}, "run_times": {"relaxation_and_ground_state": ["The learned potential PET-MAD, first guess at the structure, which DFT may not use (16 atoms): 10 s on 4 vCPUs (AMD EPYC).", "r²SCAN single point, 2 runs (16 atoms): 37 s (140 k-points, light settings) and 38 s (32 k-points, spin-polarised) on 4 vCPUs (Intel Xeon).", "r²SCAN single point, 3 runs (16 atoms): from 16 s to 23 s (both of those: 140 k-points, spin-polarised, light settings) on 16 vCPUs (Intel Xeon), summing to 58 s.", "r²SCAN relaxation (16 atoms, 180 k-points, 5 steps): 13 s on 16 vCPUs (Intel Xeon).", "r²SCAN single point with band energies (16 atoms, 180 k-points, bands at 179 k-points): 17 s on 16 vCPUs (Intel Xeon).", "Together these used 29 vCPU-minutes."]}}